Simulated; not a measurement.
{"formula": "Cs4NaHg3F12", "space_group": "Im-3m", "property": "electric field gradients and quadrupole couplings", "method": {"name": "r²SCAN", "program": "dft", "known_error": "These runs use the DFT code's usual PAW data, as the ground state did."}, "notes": ["The gradients are for atoms at rest. Vzz is the tensor's principal value of largest size. A coupling is the size of eQVzz/h, for the isotope's tabulated quadrupole moment Q (Stone, IAEA, INDC(NDS)-0833, 2021). A site's number counts its element's sites in the structure's order.", "Spin–orbit coupling is left out, which can move the gradients at and beside Hg. In our tests it moved some heavy elements' by next to nothing, and Bi's in Bi₂Se₃ by over half.", "We haven't compared a gradient at Hg with measurement, so the known error doesn't cover it.", "The gradients are those of the magnetic state, whose order, uneven filling of the orbitals or slight distortion can give a site a gradient or an asymmetry that the structure's symmetry forbids. Where it makes a site's atoms differ, the largest is given. An NQR line leaves out the hyperfine field of that order, which would split it.", "The remaining notes are on the crystal's structure and ground state.", "Without a U, r²SCAN can turn an insulating oxide or halide with moments into a metal.", "r²SCAN can give a metal moments that are too large, or that the real one lacks, and can choose the wrong order."], "caution": "Some of these results are doubtful; see the notes after them.", "values": {"sites": {"Cs": {"Vzz_1e21_V_per_m2": -1.51, "asymmetry": 0.0, "isotope": "133Cs", "quadrupole_coupling_size_MHz": 0.125, "highest_NQR_line_MHz": 0.027}, "Na": {"Vzz_1e21_V_per_m2": 0.0}, "Hg": {"Vzz_1e21_V_per_m2": -10.6, "asymmetry": 0.0, "Vzz_axis": "along ⟨100⟩ (towards a neighbouring F)", "isotope": "201Hg", "quadrupole_coupling_size_MHz": 99.0, "highest_NQR_line_MHz": 49.5}, "F1": {"Vzz_1e21_V_per_m2": 13.9, "asymmetry": 0.0}, "F2": {"Vzz_1e21_V_per_m2": 12.0, "asymmetry": 0.0}}}, "structure": {"cell": {"a": 9.09}, "sites": [["Cs", "8c", 0.25, 0.25, 0.25], ["Na", "2a", 0, 0, 0], ["Hg", "6b", 0, 0.5, 0.5], ["F", "12d", 0.25, 0, 0.5], ["F", "12e", 0.2595, 0, 0]], "relaxed_in": "r²SCAN", "starting_structure": "a calculated one from the Alexandria database"}, "ground_state": {"method": "r²SCAN", "program": "dft", "energy_above_hull_meV_per_atom": 0, "magnetic_order": "ferromagnetic"}, "notes_on_the_results": {"notes": ["Among the atoms of Hg, Vzz lies along 3 different directions.", "At Cs, F1 and F2, a coarser mesh of k-points may change the gradient by up to a quarter, or by 0.04 × 10²¹ V/m² where it is small.", "The remaining notes are on the crystal's structure and ground state.", "The ground state's Fermi level lies about 0.2 eV below a gap of about 2.5 eV, with 1 hole between them for every 20 atoms. A functional without exact exchange, or a high symmetry, can spread out a carrier that the real crystal traps."]}, "run_times": {"this_property": ["r²SCAN single point with electric field gradients (20 atoms, 8×8×8 k-mesh, spin-polarised): 94 s on 4 vCPUs (Intel Xeon).", "r²SCAN single point with electric field gradients on a coarser k-mesh as a check (20 atoms, 7×7×7 k-mesh, spin-polarised): 28 s on 4 vCPUs (Intel Xeon).", "Together these used 8.1 vCPU-minutes."]}}